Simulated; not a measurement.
{"title": "C₂H₅* → H* + C₂H₄(g), at the two atoms of one dimer (As–C₂H₅ and bare As) on GaAs(001)-β2(2×4)", "sort": "β-hydride elimination", "process": "epitaxy on GaAs from the vapour, or its doping, pretreatment or contamination", "equation": "C₂H₅* → H* + C₂H₄(g)", "surface": "GaAs(001)-β2(2×4): two As dimers on top and one in a trench. It is clean but for the reacting site. The site is the two atoms of one dimer (As and As), of which the first bears C₂H₅ and the second nothing. That dimer is a top one. In the equation, * marks a group on the surface.", "series": [{"series": "β-hydride elimination, as the face changes (reaction: C₂H₅* → H* + C₂H₄(g); crystal: GaAs; cover of the other sites: none; other atom's group: nothing)", "what_changes": "the face", "here": "(001)-β2(2×4), at the two atoms of one dimer (As–C₂H₅ and bare As)"}, {"series": "β-hydride elimination, as the reaction changes (crystal: GaAs; face: (001)-β2(2×4); cover of the other sites: none; site: the two atoms of one dimer; other atom's group: nothing)", "what_changes": "the reaction", "here": "C₂H₅* → H* + C₂H₄(g), at the two atoms of one dimer (As–C₂H₅ and bare As)"}, {"series": "β-hydride elimination, as the crystal changes (reaction: C₂H₅* → H* + C₂H₄(g); face: (001)-β2(2×4); cover of the other sites: none; other atom's group: nothing; at the two atoms of one dimer (As–C₂H₅ and bare As))", "what_changes": "the crystal", "here": "GaAs"}, {"series": "β-hydride elimination, as the site changes (reaction: C₂H₅* → H* + C₂H₄(g); crystal: GaAs; face: (001)-β2(2×4); cover of the other sites: none; other atom's group: nothing)", "what_changes": "the site", "here": "at the two atoms of one dimer (As–C₂H₅ and bare As)"}], "method": {"slab": "The slab has 7 atomic layers, and was built at the bulk's r²SCAN+rVV10 lattice constants. Its lowest two layers are held, as is the underside's ending of H on three dangling bonds in four. The top's reconstruction and cover were chosen, and weren't tested against others. For this record DFT relaxed all but the 56 held atoms of the slab's 131 (Ga₄₄As₅₆C₂H₂₉), in a periodic cell of 15.97 by 15.97 Å at 90° (2.55 nm²) that is 25 Å high.", "dft": "Plane-wave PAW DFT in our DFT code, with a cutoff of 510 eV (around which the plane waves fade out), the single k-point (0.25, 0.25), Gaussian smearing of 0.02 eV and a dipole correction. Each gas is one molecule in a box, at the same cutoff. Structures were converged on r²SCAN+rVV10's own forces, to 0.03 eV/Å unless a doubt says otherwise, by our optimiser, in which a learned potential only chooses the next point. Each energy is then a single point with a search for lower electronic states, magnetic ones included. The values in HSE06-D3(BJ), rev-vdW-DF2, RPBE and ωB97M-V are such single points on r²SCAN+rVV10's structures, and not those methods' own minima or saddles. RPBE has no dispersion term, so can put a state that dispersion binds, as it does a large adsorbed molecule, far too high.", "search": "Paths were searched with the potential PET-MAD (PET-MAD-S 1.6, learned from r²SCAN without spin), with D3(BJ) added. From 4 choices of reacting atoms it relaxed 96 poses with the bonds half made, tried to climb from 16 of them to saddles, and drove the bonds from 10 other starts, and found 7 paths, repeats included. The choices were of these sorts: the group's β H atom goes to the As atom that bore the alkyl; the group's β H atom goes to a surface Ga atom that is bonded to its site; the group's β H atom goes to a surface As atom that is bonded to its site; the group's β H atom goes to a surface As atom that is two bonds from its site. 2 of the lowest paths were then tried in DFT. The record gives one that runs downhill from the gas if there is one, and otherwise the lowest, preferring those without side reactions. Each saddle has a negative curvature in DFT, and was followed down on both sides. A lower path, or another reaction altogether, may exist.", "zero_point_terms": "They are harmonic, from the vibrations of 13 atoms at and around the reacting bonds, with all the others held. Each is for r²SCAN+rVV10's own states, and needn't suit a method whose value is between others.", "warnings": "The optimiser's points go through the program's interface for dynamics, which can warn of a trajectory's energy whenever the search jumps to an unrelated structure. A real change of electronic state at a given structure shows against its single point, and is then listed as a doubt."}, "known_errors": ["Too few measurements were found to check this sort of step. Against 2 barriers to ethylene's leaving from ethyl groups on Si(001), with and without Ge, with zero-point terms added and the lowest of our mechanisms for each, r²SCAN+rVV10 was off by 0.06 eV on average (3% of their mean size), and too high in 1. On the same structures the error was 0.17 eV (9%) in HSE06-D3(BJ), 0.16 eV (8%) in rev-vdW-DF2, 0.59 eV (31%) in RPBE. Both references rest on desorption peaks with an assumed prefactor, and are uncertain by about 15%.", "In 94 random steps of this kind, a second search with two to four times the tries found a path more than 0.1 eV lower, or one with no barrier, in 6, where barriers averaged 1.0 eV. Six slower ones hadn't ended, and neither search can find a mechanism that wasn't among its routes.", "On our structures, mostly of non-metals, VASP's single points repeated 133 of r²SCAN+rVV10's barriers to 0.008 eV on average (1% of their mean size), and 159 reaction energies to 0.012 eV (1%). A finer k-mesh moved such values by under 0.01 eV on average (under 1%), and by 0.17 eV at most.", "Energies are electronic ones, extrapolated to no smearing, with no zero-point, thermal or entropy terms and no spin–orbit coupling. They hold for this slab and coverage, and the slab's size wasn't varied for this case."], "doubts": ["Some of these results are doubtful; see the notes after them."], "reacting_bonds": {"site_and_mechanism": "the group's β H atom goes to a surface Ga atom that is bonded to its site", "bonds_to_form": ["H128–Ga14"], "bonds_to_break": ["C126–H128", "As4–C125"], "bonds_free_to_break_or_stay": ["As4–C126"]}, "outcome": "One saddle was found on the path.", "values": [{"quantity": "barrier, for a part of the step", "definition": "The energy of the saddle less that of the surface before the step.", "eV": {"r²SCAN+rVV10": 1.62, "HSE06-D3(BJ)": 1.7, "rev-vdW-DF2": 1.69, "RPBE": 1.74}, "agreement": "The slab's 3 methods with dispersion span 0.08 eV, or 5% of r²SCAN+rVV10's value.", "zero_point_term_to_add_eV": {"r²SCAN+rVV10": -0.22}}, {"quantity": "reverse barrier, for a part of the step", "definition": "The energy of the saddle less that of intermediate 1. In rev-vdW-DF2 and RPBE, another of the path's saddles or minima gives a larger value, which is the one given.", "eV": {"r²SCAN+rVV10": 0.46, "HSE06-D3(BJ)": 0.47, "rev-vdW-DF2": 0.42, "RPBE": 0.59}, "agreement": "The slab's 3 methods with dispersion span 0.05 eV, or 11% of r²SCAN+rVV10's value.", "zero_point_term_to_add_eV": {"r²SCAN+rVV10": -0.02}}, {"quantity": "reaction energy", "definition": "The energy of the products apart less that of the surface before the step. It's negative where the step releases energy. The surface after was relaxed from this path's end, and may not be in its lowest form.", "eV": {"r²SCAN+rVV10": 1.5, "HSE06-D3(BJ)": 1.63, "rev-vdW-DF2": 1.4, "RPBE": 1.06}, "agreement": "The slab's 3 methods with dispersion agree on the sign, and span 0.23 eV, or 15% of r²SCAN+rVV10's value. RPBE, without dispersion, has the same sign as r²SCAN+rVV10.", "zero_point_term_to_add_eV": {"r²SCAN+rVV10": -0.22}}, {"quantity": "reaction energy before anything leaves", "definition": "The energy of the path's end less that of the surface before the step.", "eV": {"r²SCAN+rVV10": 1.34, "HSE06-D3(BJ)": 1.41, "rev-vdW-DF2": 1.28, "RPBE": 1.15}, "agreement": "The slab's 3 methods with dispersion agree on the sign, and span 0.13 eV, or 10% of r²SCAN+rVV10's value. RPBE, without dispersion, has the same sign as r²SCAN+rVV10.", "zero_point_term_to_add_eV": {"r²SCAN+rVV10": -0.19}}, {"quantity": "desorption energy of what leaves", "definition": "The energy of the products apart less that of the path's end. It includes the surface's relaxation afterwards, and no barrier to it was searched for.", "eV": {"r²SCAN+rVV10": 0.16, "HSE06-D3(BJ)": 0.22, "rev-vdW-DF2": 0.13, "RPBE": -0.09}, "agreement": "The slab's 3 methods with dispersion agree on the sign, and span 0.09 eV, or 56% of r²SCAN+rVV10's value. RPBE, without dispersion, has the opposite sign to r²SCAN+rVV10.", "zero_point_term_to_add_eV": {"r²SCAN+rVV10": -0.03}}], "notes": ["Where two minima follow each other on the path, the saddle between them wasn't located. They can differ in conformation or in bonding.", "No rate is given, since the barrier or the vibrations that were calculated don't support one."], "states": {"about": "All of these are r²SCAN+rVV10's, unless a key names another method. An atom's number is its place in the cell, and a bonded neighbour is any atom within about 1.3 times the sum of the covalent radii, which at a saddle can be a mere contact. Energies count from the surface before the step, with any arriving gas far away. An imaginary wavenumber is from DFT's curvature along a direction that the optimiser's model gave, so its size is a lower limit. Stiff vibrations are the harmonic ones above 1300 cm⁻¹, of the atoms around the reacting bonds alone. Bader's charges are left out where their basins were doubtful, and on a slab with covalent bonds between like atoms, where their signs can mislead. Löwdin's are on another scale, and are too positive by the electrons that their orbitals miss, as their mean shows. Atoms' moments are Hirshfeld's. A slab's gap and edges are those of the whole thin slab at its k-points, surface states and underside included, so they aren't the material's own. Those points omit Γ, so they can overstate even the slab's gap, and serve only to compare states. Where a molecule has no bound empty level, its LUMO is a state of its box. The dipole is the whole cell's, and is positive where its positive end is on top.", "in_order": [{"state": "the surface before the step", "is": "a minimum", "energy_eV": 0.0, "lengths_Å": {"H128–Ga14": 3.38, "C126–H128": 1.09, "As4–C125": 1.97, "As4–C126": 2.93}, "bonded_neighbours_Å": {"As4": "C125 1.97, As6 2.48, Ga13 2.50, Ga14 2.52", "Ga14": "As31 2.48, As4 2.52, As27 2.53", "C125": "H130 1.09, H131 1.09, C126 1.52, As4 1.97", "C126": "H129 1.09, H128 1.09, H127 1.09, C125 1.52", "H128": "C126 1.09"}, "loewdin_charges_e": {"As4": 0.33, "Ga14": 0.02, "C125": -0.4, "C126": -0.44, "H128": 0.2, "mean of all atoms": 0.03}, "moments_muB": {"cell": 1.0, "Ga14": 0.48}, "gap_eV": {"r²SCAN+rVV10": 0.85, "HSE06-D3(BJ)": 1.14}, "band_edges_from_the_vacuum_eV": {"r²SCAN+rVV10": {"highest_filled": -4.73, "lowest_empty": -3.87}, "HSE06-D3(BJ)": {"highest_filled": -4.83, "lowest_empty": -3.69}}, "dipole_e_Å": -0.43}, {"state": "the path's start", "is": "a minimum", "energy_eV": 0.0, "lengths_Å": {"H128–Ga14": 3.38, "C126–H128": 1.09, "As4–C125": 1.98, "As4–C126": 2.93}}, {"state": "the saddle", "is": "a saddle", "energy_eV": 1.62, "lengths_Å": {"H128–Ga14": 1.63, "C126–H128": 1.8, "As4–C125": 2.04, "As4–C126": 2.92}, "angles_deg": {"C126–H128–Ga14": 131}, "imaginary_wavenumber_per_cm": 939, "stiff_vibrations_per_cm": [1439, 1463, 1497, 3047, 3108, 3135, 3232], "bonded_neighbours_Å": {"As4": "C125 2.04, Ga14 2.47, Ga13 2.48, As6 2.48", "Ga14": "H128 1.63, As31 2.44, As4 2.47, As27 2.49", "C125": "H131 1.09, H130 1.09, C126 1.47, As4 2.04", "C126": "H127 1.08, H129 1.08, C125 1.47", "H128": "Ga14 1.63"}, "loewdin_charges_e": {"As4": 0.28, "Ga14": 0.09, "C125": -0.4, "C126": -0.3, "H128": -0.03, "mean of all atoms": 0.03}, "moments_muB": {"cell": 1.0, "C126": 0.48, "Ga14": 0.14}, "gap_eV": {"r²SCAN+rVV10": 1.21, "HSE06-D3(BJ)": 1.63}, "dipole_e_Å": -0.46}, {"state": "intermediate 1", "is": "a minimum", "energy_eV": 1.16, "lengths_Å": {"H128–Ga14": 1.55, "C126–H128": 3.61, "As4–C125": 2.05, "As4–C126": 2.89}, "stiff_vibrations_per_cm": [1448, 1480, 1946, 3044, 3110, 3150, 3254], "bonded_neighbours_Å": {"As4": "C125 2.05, As6 2.49, Ga14 2.49, Ga13 2.50", "Ga14": "H128 1.55, As31 2.45, As4 2.49, As27 2.50", "C125": "H130 1.09, H131 1.09, C126 1.45, As4 2.05", "C126": "H129 1.08, H127 1.08, C125 1.45", "H128": "Ga14 1.55"}, "loewdin_charges_e": {"As4": 0.3, "Ga14": 0.11, "C125": -0.38, "C126": -0.28, "H128": -0.07, "mean of all atoms": 0.03}, "moments_muB": {"cell": 1.0, "C126": 0.64, "As4": 0.12}, "gap_eV": {"r²SCAN+rVV10": 1.52, "HSE06-D3(BJ)": 1.97}, "dipole_e_Å": -0.51}, {"state": "the path's end", "is": "a minimum", "energy_eV": 1.34, "lengths_Å": {"H128–Ga14": 1.55, "C126–H128": 4.32, "As4–C125": 3.12, "As4–C126": 3.51}, "stiff_vibrations_per_cm": [1376, 1471, 1653, 1948, 3119, 3136, 3195, 3226], "bonded_neighbours_Å": {"As4": "As6 2.47, Ga14 2.48, Ga13 2.48", "Ga14": "H128 1.55, As31 2.46, As4 2.48, As27 2.50", "C125": "H130 1.08, H131 1.08, C126 1.33", "C126": "H129 1.08, H127 1.08, C125 1.33", "H128": "Ga14 1.55"}, "loewdin_charges_e": {"As4": 0.12, "Ga14": 0.13, "C125": -0.28, "C126": -0.27, "H128": -0.07, "mean of all atoms": 0.03}, "moments_muB": {"cell": 1.0, "As4": 0.53}, "gap_eV": {"r²SCAN+rVV10": 0.63, "HSE06-D3(BJ)": 1.02}, "dipole_e_Å": -0.58}, {"state": "the surface after the step", "is": "a minimum", "lengths_Å": {"H128–Ga14": 1.55}, "stiff_vibrations_per_cm": [1954], "bonded_neighbours_Å": {"As4": "As6 2.46, Ga14 2.48, Ga13 2.49", "Ga14": "H128 1.55, As31 2.47, As4 2.48, As27 2.50", "H128": "Ga14 1.55"}, "loewdin_charges_e": {"As4": 0.09, "Ga14": 0.13, "H128": -0.07, "mean of all atoms": 0.03}, "moments_muB": {"cell": 1.0, "As4": 0.56}, "gap_eV": {"r²SCAN+rVV10": 0.39, "HSE06-D3(BJ)": 0.77}, "band_edges_from_the_vacuum_eV": {"r²SCAN+rVV10": {"highest_filled": -5.3, "lowest_empty": -4.91}, "HSE06-D3(BJ)": {"highest_filled": -5.49, "lowest_empty": -4.72}}, "dipole_e_Å": -0.78}, {"state": "the leaving gas", "is": "a molecule of C₂H₄", "stiff_vibrations_per_cm": [1387, 1472, 1684, 3120, 3137, 3196, 3226], "bonded_neighbours_Å": {"C125": "H130 1.08, H131 1.08, C126 1.32", "C126": "H129 1.08, H127 1.08, C125 1.32"}, "loewdin_charges_e": {"C125": -0.29, "C126": -0.29, "mean of all atoms": 0.04}, "homo_lumo_gap_eV": {"r²SCAN+rVV10": 6.24, "HSE06-D3(BJ)": 7.1}}]}, "structures": {"about": "Positions in Å of the reacting groups and the atoms that hold them, with the vacuum along +z. The slab is periodic in its plane, so two bonded atoms may be printed a cell apart. The minima and saddles are r²SCAN+rVV10's.", "the path's start": "As4 8.02 6.85 15.26; As6 8.02 9.31 15.59; Ga13 5.94 6.18 14.04; Ga14 10.15 6.11 14.14; As27 10.09 3.98 12.78; As31 10.15 7.94 12.47; C125 7.92 6.23 17.14; C126 9.16 6.55 17.95; H127 9.04 6.20 18.97; H128 10.04 6.07 17.53; H129 9.34 7.63 17.98; H130 7.02 6.68 17.56; H131 7.74 5.15 17.07", "the saddle": "As4 8.00 6.80 15.18; As6 8.01 9.24 15.58; Ga13 5.88 6.15 14.07; Ga14 10.09 6.13 14.06; As27 10.09 4.00 12.76; As31 10.18 7.96 12.45; C125 8.55 6.10 17.02; C126 10.01 6.11 17.19; H127 10.53 5.19 17.43; H128 10.76 6.11 15.55; H129 10.50 7.03 17.48; H130 8.03 6.75 17.71; H131 8.12 5.10 17.07", "the path's end": "As4 8.04 6.81 15.20; As6 8.03 9.25 15.58; Ga13 5.94 6.16 14.03; Ga14 10.14 6.12 14.09; As27 10.08 4.01 12.77; As31 10.15 7.95 12.44; C125 7.75 5.73 18.12; C126 8.90 6.22 18.55; H127 9.82 5.63 18.52; H128 11.38 6.14 15.02; H129 8.98 7.22 18.95; H130 6.83 6.30 18.17; H131 7.67 4.71 17.73"}, "notes_on_the_results": {"doubts": ["As4–C125 parted between intermediate 1 and the path's end, where no saddle was located, so the saddles given are those of other parts of the step."]}, "run_times": ["relaxations with the learned potential PET-MAD and D3(BJ) (131 atoms): 56 s on 8 vCPUs (Intel Xeon).", "search for the step's paths with the learned potential PET-MAD and D3(BJ) (131 atoms): 3,134 s on 16 vCPUs (AMD EPYC).", "a run of our DFT code that needed more memory, 8 runs (125 to 131 atoms): 426 to 1,989 s each on 16 vCPUs (AMD EPYC, AMD EPYC 9755, Intel Xeon, Intel Xeon 6975P-C).", "r²SCAN+rVV10 relaxation in our DFT code, with the learned potential PET-MAD choosing the steps, 2 runs (125 to 131 atoms): 295 to 624 s each on 32 vCPUs (AMD EPYC, AMD EPYC 9755).", "r²SCAN+rVV10 single point in our DFT code, with a search for lower electronic states, 6 runs (125 to 131 atoms): 307 to 1,651 s each on 16 vCPUs (AMD EPYC, AMD EPYC 9755, Intel Xeon).", "r²SCAN+rVV10 search for saddles and their ends in our DFT code, with the learned potential PET-MAD choosing the steps (131 atoms): 7,750 s on 32 vCPUs (Intel Xeon).", "r²SCAN+rVV10 relaxation of a molecule in our DFT code, with the learned potential PET-MAD choosing the steps (6 atoms): 52 s on 8 vCPUs (AMD EPYC 9755).", "r²SCAN+rVV10 single point of a molecule in our DFT code, with a search for lower electronic states (6 atoms): 49 s on 8 vCPUs (AMD EPYC 9755).", "rev-vdW-DF2 single point of a molecule in our DFT code, with a search for lower electronic states (6 atoms): 25 s on 8 vCPUs (AMD EPYC 9755).", "RPBE single point of a molecule in our DFT code, with a search for lower electronic states (6 atoms): 10 s on 8 vCPUs (AMD EPYC 9755).", "HSE06-D3(BJ) single point of a molecule in our DFT code, with a search for lower electronic states (6 atoms): 21 s on 8 vCPUs (AMD EPYC 9755).", "rev-vdW-DF2 single point in our DFT code, with a search for lower electronic states, 2 runs (131 atoms): 256 to 474 s each on 16 vCPUs (AMD EPYC, Intel Xeon).", "RPBE single point in our DFT code, with a search for lower electronic states, 2 runs (131 atoms): 238 to 303 s each on 16 vCPUs (AMD EPYC).", "HSE06-D3(BJ) single point in our DFT code, with a search for lower electronic states (131 atoms): 38 s on one H200.", "rev-vdW-DF2 single points on 3 structures in our DFT code, with a search for lower electronic states (131 atoms): 671 s on 16 vCPUs (AMD EPYC).", "RPBE single points on 3 structures in our DFT code, with a search for lower electronic states (131 atoms): 688 s on 16 vCPUs (AMD EPYC).", "HSE06-D3(BJ) single points on 3 structures in our DFT code, with a search for lower electronic states (131 atoms): 4,811 s on 32 vCPUs (AMD EPYC 9755).", "r²SCAN+rVV10 force constants by finite differences in our DFT code, 5 runs (125 to 131 atoms): 2,410 to 4,369 s each on 32 vCPUs (AMD EPYC, AMD EPYC 9755, Intel Xeon).", "r²SCAN+rVV10 force constants by finite differences in our DFT code (6 atoms): 153 s on 8 vCPUs (AMD EPYC 9755).", "HSE06-D3(BJ) single point in our DFT code, with a search for lower electronic states (131 atoms): 936 s on 32 vCPUs (AMD EPYC).", "ωB97M-V single point in our DFT code, with a search for lower electronic states (131 atoms): 5,389 s on 32 vCPUs (AMD EPYC 9755)."]}